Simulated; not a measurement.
{"formula": "Co2B", "space_group": "I4/mcm", "property": "dilute substitutional solute", "of": {"solute": "Ca", "on_the_site_of": "Co"}, "method": {"name": "r²SCAN supercell, relaxed in a fixed cell and corrected for its strain", "program": "dft", "known_error": "In pure non-magnetic metals, plain r²SCAN missed 22 measured heats of solution by 0.13 eV on average and up to 0.5, 32 changes of volume by 0.6 Å³ and up to 3.8, with transition metals' the worst, and 18 bindings with a vacancy by 0.07 eV and up to 0.2, and all three heats at saturation were 0.3 to 0.7 eV too high; no compound was checked; no magnet was checked in this functional."}, "notes": ["One atom of Ca took the place of one of Co in a ferromagnetic supercell of 96 atoms that repeats every 9.8 Å, and the atoms were relaxed in the fixed cell.", "No site between the atoms was calculated. Each relaxation kept its starting symmetry, so a lower form with less would have been missed. Zero-point motion and the entropy of vibrations are left out.", "The remaining notes are on the crystal's structure and ground state.", "r²SCAN puts the magnetic metals Cr, Fe and Co too low in energy beside many of their compounds, so one that has been made can seem unstable, most of all where that element is among its competing phases.", "r²SCAN can give a metal moments that are too large, or that the real one lacks, and can choose the wrong order."], "values": {"replaces": "Co", "heat_of_solution_from_its_element_eV": 3.66, "chemical_potential_of_the_replaced_atom_for_that_heat_from_its_element_eV": 0.0, "heat_of_solution_at_saturation_eV": 4.45, "change_of_volume_Å3_per_solute_atom": 11.5}, "structure": {"cell": {"a": 4.92, "c": 4.26}, "sites": [["Co", "8h", 0.1689, 0.6689, 0], ["B", "4a", 0, 0, 0.25]], "relaxed_in": "r²SCAN", "starting_structure": "a measured one from the Crystallography Open Database"}, "ground_state": {"method": "r²SCAN", "program": "dft", "energy_above_hull_meV_per_atom": 9, "magnetic_order": "ferromagnetic"}, "notes_on_the_results": {"notes": ["Its heat of solution on Co is 3.66 eV, counted from fcc Ca (space group Fm-3m). That is for the growth of the host that favours the solute most, with a chemical potential, counted from the element at 0 K, of 0.00 eV for Co, in equilibrium with solid CoB from the Materials Project. At saturation the heat on Co is 4.45 eV, with chemical potentials, counted from the elements at 0 K, of −0.79 eV for Ca and 0.00 eV for Co, in equilibrium with elemental Co and solid CaCo₄B₄ from OQMD. The higher that is, the less dissolves there. The other elements' sites weren't calculated, and may be cheaper.", "Relaxing moves the nearest atoms: 4 B by 0.24 Å outwards on average; 3 Co by 0.07 to 0.21 Å outwards. By the cell's stress and the host's bulk modulus, each atom of Ca would swell the crystal by 11.5 Å³, or 134% of a mean atom's volume. For the fixed cell's strain, 0.09 eV has been taken off its energy there. For so large a misfit, larger cells changed the heats by up to 0.2 eV in our tests. The Ca has next to no moment. It changes the crystal's net moment by −3.68 μB."]}, "run_times": {"this_property": ["Choice of a supercell: 2 s on 16 vCPUs (Intel Xeon).", "r²SCAN single point, 3 runs (6 atoms, 3,200 k-points, spin-polarised): 36 to 52 s each on 16 vCPUs (AMD EPYC), summing to 2.3 min.", "r²SCAN single point (96 atoms, 200 k-points, spin-polarised): 8.1 min on 32 vCPUs (AMD EPYC).", "r²SCAN relaxation in a fixed cell, 2 runs (96 atoms, 16 k-points, spin-polarised): 2.1 min (4 steps) and 3.1 min (6 steps) on 16 vCPUs (AMD EPYC).", "Together these used 6.4 vCPU-hours.", "Its runs, timed or not, include those on the perfect crystal, but not any shared ones behind its elements' energies and its competing phases."]}}